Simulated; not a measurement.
{"formula": "AgAu8Zn2", "space_group": "C2/m", "property": "relaxed structure and formation energy", "method": {"name": "r²SCAN", "program": "dft", "known_error": "On alloys and other crystals with few anions or none in our tests, it missed measured formation enthalpies by 0.05 eV per atom and volumes by 1.5% on average. Its competing phases and elements may have used any of our builds. Put on one zero, their energies agreed within 0.13 meV per atom in nine of ten, but about one magnetic run in fifty ended in another state."}, "notes": ["A learned potential took the relaxation's first steps, and DFT finished it. No distortion of lower symmetry was looked for, except any that an order of spins or orbitals brings, so the crystal may be unstable against one.", "The values with spin–orbit coupling rest on a further run, with no atom moved. All the others leave it out.", "The hull is built from a list of measured and predicted phases of these elements, in the same method. Most of those were relaxed by a learned potential and then loosely by DFT, which in a few left the potential's cell as it was.", "In our tests the cohesive energies of 22 transition metals missed by 0.4 eV per atom on average, and a compound carries its elements' errors in proportion.", "The states at the Fermi level are averaged over about 0.1 eV.", "A label such as Au1 counts that element's sites, in the structure's order.", "The formation energy is relative to fcc Ag, fcc Au and hcp Zn.", "Our list of phases has no other structure of this formula, so none was compared."], "structure": {"cell": {"a": 14.496, "b": 4.093, "c": 6.617, "beta": 108.79}, "sites": [["Ag", "2a", 0, 0, 0], ["Au", "4i", 0.1025, 0, 0.4628], ["Au", "4i", 0.18, 0, 0.9221], ["Au", "4i", 0.3517, 0, 0.7871], ["Au", "4i", 0.4558, 0, 0.2727], ["Zn", "4i", 0.2787, 0, 0.3476]], "relaxed_in": "r²SCAN", "before_relaxation": {"source": "a calculated one from the Alexandria database", "space_group": "C2/m", "cell": {"a": 14.477, "b": 4.195, "c": 6.667, "beta": 108.67}, "sites": [["Ag", "2a", 0, 0, 0], ["Au", "4i", 0.1011, 0, 0.4618], ["Au", "4i", 0.1808, 0, 0.9211], ["Au", "4i", 0.3533, 0, 0.7899], ["Au", "4i", 0.4545, 0, 0.2718], ["Zn", "4i", 0.2772, 0, 0.3504]]}}, "values": {"formation_energy_eV_per_atom": -0.115, "energy_above_hull_meV_per_atom": 12, "cohesive_energy_eV_per_atom": 3.13, "band_gap_eV": 0.0, "states_at_fermi_level_per_eV_per_atom": 0.27, "unenhanced_sommerfeld_coefficient_mJ_per_K2_per_mol_of_atoms": 0.63, "density_g_per_cm3": 16.21, "volume_Å3_per_atom": 16.89, "magnetic_order": "none", "formation_energy_with_spin_orbit_eV_per_atom": -0.116, "band_gap_with_spin_orbit_eV": 0.0, "states_at_fermi_level_with_spin_orbit_per_eV_per_atom": 0.28, "dimensions_of_bonding": 3, "is_polar": false, "nearest_neighbours_Å": {"Au–Zn": 2.71, "Ag–Au": 2.82}, "neighbours": {"Ag": "12 Au at 2.82 to 2.97 Å [cuboctahedron]", "Au1": "3 Zn (2 at 2.71 and 1 at 2.89 Å), 8 Au at 2.84 to 3.17 Å and 1 Ag at 2.94 Å", "Au2": "3 Zn (1 at 2.72 and 2 at 2.90 Å), 1 Ag at 2.82 Å and 8 Au at 2.83 to 2.94 Å [cuboctahedron]", "Au3": "3 Zn (2 at 2.73 and 1 at 2.76 Å), 7 Au at 2.84 to 3.08 Å and 2 Ag at 2.97 Å [cuboctahedron]", "Au4": "1 Zn at 2.77 Å, 9 Au at 2.84 to 3.08 Å and 2 Ag at 2.93 Å [cuboctahedron]", "Zn": "10 Au at 2.71 to 2.90 Å and 2 Zn at 3.17 Å [cuboctahedron]"}, "shortest_distances_of_other_pairs_Å": {"Ag–Zn": 3.95}, "lowest_mixture_of_other_formulas": [{"formula": "Au3Zn", "space_group": "Cmce", "share_of_atoms": 0.727, "formation_energy_eV_per_atom": -0.149, "structure_is_from": "the Materials Project"}, {"formula": "Ag2Au3", "space_group": "P4/m", "share_of_atoms": 0.151, "formation_energy_eV_per_atom": -0.071, "structure_is_from": "OQMD"}, {"formula": "AgAu3", "space_group": "Pm-3m", "share_of_atoms": 0.121, "formation_energy_eV_per_atom": -0.06, "structure_is_from": "the Materials Project"}], "energy_above_that_mixture_meV_per_atom": 12}, "notes_on_the_results": {"notes": ["The relaxed crystal is itself among the listed phases, one from Alexandria.", "No lower state came from starting with parallel spins."]}, "run_times": {"relaxation_and_ground_state": ["The learned potential PET-MAD, first guess at the structure, which DFT may not use (11 atoms): 16 s on 4 vCPUs (AMD EPYC).", "r²SCAN single point, 2 runs (11 atoms): 23 s (200 k-points, light settings) and 29 s (60 k-points, spin-polarised) on 4 vCPUs (Intel Xeon).", "r²SCAN single point, 3 runs (11 atoms): from 9 s (200 k-points, spin-polarised, light settings) to 20 s (512 k-points) on 16 vCPUs (Intel Xeon), summing to 43 s.", "r²SCAN relaxation, 2 runs (11 atoms): 21 s (225 k-points, 6 steps) and 31 s (512 k-points, 5 steps) on 16 vCPUs (Intel Xeon).", "r²SCAN single point with band energies (11 atoms, 240 k-points, bands at 366 k-points): 29 s on 16 vCPUs (Intel Xeon).", "r²SCAN single point with density of states (11 atoms, 135 k-points, 1,080-point k-mesh for the density of states): 23 s on 16 vCPUs (Intel Xeon).", "r²SCAN+SOC single point with density of states (11 atoms, 135 k-points, 1,080-point k-mesh for the density of states): 96 s on 16 vCPUs (Intel Xeon).", "Together these used 69 vCPU-minutes."]}}